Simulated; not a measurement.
{"fragment": "SiH3N(CH3)2", "formula": "SiC2H9N", "face": "W(110)", "about": "Part of a network of reactions for the thermal atomic layer deposition of W on itself. The slab was cut from the crystal at rev-vdW-DF2's lattice (a = 3.172 Å), and is 6.7 Å thick, with its lowest 50% of atoms held. In rev-vdW-DF2's tests of this slab with Cl, CO and an adatom, a finer k-mesh than the energies' moved an energy of adsorption by up to 0.04 eV (2.1%), a wider cell (where the site was the same) by 0.010 eV (0.5%), and more held layers by 0.02 eV (0.8%), where the percentages are of those energies' mean size.", "method": "Plane-wave PAW DFT. rev-vdW-DF2 made the structures and vibrations, from starts that learned potentials proposed, and r²SCAN+rVV10, optB88-vdW and RPBE are single points on those structures. optB88-vdW is close kin to rev-vdW-DF2, so their agreement shows little, and RPBE has no dispersion, so it binds large fragments too weakly. A star marks what is adsorbed. Each fragment is alone in its cell on a clean face, where a film that grows is crowded and rough. Energies are electronic, with no zero-point energy unless they say so. The slab is W64, with its lowest 32 atoms held, in a cell of 1.14 nm² by 25 Å, with a dipole correction. Its k-mesh is 3×3 for structures and 3×3 for energies, which are extrapolated from a Gaussian smearing of 0.2 eV. Each energy had a search for lower electronic states. rev-vdW-DF2's also tested for a magnet, and the other methods have spin only where it found one. Free molecules and solids were relaxed in rev-vdW-DF2 too, in cells and meshes of their own, and each method has one cutoff for them and the slab. Atoms count as bonded within 1.22 times the sum of their covalent radii plus 0.1 Å, and hollows of different stacking aren't told apart. Wavenumbers are with the slab held still, so by the reduced mass the stretch of a bond to one of its atoms is too low, by up to about half where that atom is much the lighter.", "search": "The learned potential PET-MAD relaxed 112 starts, which were made by bringing the free molecule down onto the face, and as that could put its centre on the slab, 48 more that were docked. It then tried 64 changes to the lowest. Another learned potential relaxed 144 more starts. DFT relaxed 4 of the proposed structures.", "known_errors": ["Against 9 binding energies of H, O and small molecules on Ru, Rh and Ir, derived from measurements, the mean absolute error was 0.33 eV (29% of the mean size) in rev-vdW-DF2, 0.49 (43%) in r²SCAN+rVV10, 0.33 (29%) in optB88-vdW and 0.29 (25%) in RPBE. In rev-vdW-DF2, all of them were too strong. RPBE's error is mostly that of NH₃ and two alkanes, which it binds too weakly or not at all. In rev-vdW-DF2, 7 differences between them of over 0.2 eV (0.61 on average) were 25% off, and 100% had the right sign. So rev-vdW-DF2 missed our pass mark (0.2 eV and 25%, with differences under 50% off and 85% right in sign). Trends between faces are barely tested. No measured case had a halogen, a precursor or a large ligand, or was on Mo or a compound.", "A random 75 early fragments were searched again, about three times as hard and from another seed. In rev-vdW-DF2 that found a state over 0.1 eV lower (3% of a mean formation energy) in 6 of them, by at most 0.8 eV. The larger ones among them had had about 50 to 65 starts on PET-MAD, where later ones have 112."], "first_starts_that_became_something_else_on_PET-MAD": {"SiH2N(CH3)2* + H*": 36, "SiHN(CH3)2* + 2 H*": 6}, "adsorption_energy_eV": {"reaction": "SiH3N(CH3)2(g) → SiH3N(CH3)2*", "rev-vdW-DF2": -3.28, "r²SCAN+rVV10": -3.77, "optB88-vdW": -3.11, "RPBE": -2.05, "range": "1.72 eV, 56% of their mean size (0.66 eV without RPBE)", "signs": "agree"}, "formation_energy_eV": {"reaction": "2 CH4(g) + NH3(g) + SiH4(g) → SiH3N(CH3)2* + 3 H2(g)", "rev-vdW-DF2": -1.66, "r²SCAN+rVV10": -1.91, "optB88-vdW": -1.53, "RPBE": 0.08, "range": "1.99 eV, 154% of their mean size (0.38 eV without RPBE)", "signs": "differ, but only by RPBE's"}, "desorption": {"about": "Whole, by detailed balance with an ideal gas, assuming that every collision sticks with no barrier, on 15 sites a nm². It may react sooner. The adsorbate's atoms vibrate harmonically on a rigid slab, with imaginary modes and those under 50 cm⁻¹ raised to that, which understates the entropy of what is loosely bound.", "°C": [200, 300, 400], "rev-vdW-DF2_zero_point_change_on_adsorbing_eV": 0.01, "free_energy_of_adsorption_at_10_Pa_eV": {"rev-vdW-DF2": [-1.83, -1.52, -1.22], "r²SCAN+rVV10": [-2.31, -2.01, -1.71], "optB88-vdW": [-1.65, -1.35, -1.05], "RPBE": [-0.6, -0.29, 0.01]}, "log10_rate_constant_per_s": {"rev-vdW-DF2": [-15.5, -9.5, -5.3], "r²SCAN+rVV10": [-20.7, -13.7, -8.9], "optB88-vdW": [-13.6, -7.9, -4.0], "RPBE": [-2.4, 1.4, 3.9], "range": [18.3, 15.1, 12.8], "range_without_RPBE": [7.1, 5.8, 4.9]}}, "in_rev-vdW-DF2": {"bonded": "N to 1 W; Si to 3 W; H to 1 W (×2)", "bonds_to_the_slab_Å": {"N5–W(s)": [2.3], "Si10–W(s)": [2.56, 2.56, 2.83], "H12–W(s)": [1.83], "H13–W(s)": [1.83]}, "own_bonds_Å": {"C1–N5": 1.48, "N5–C6": 1.48, "N5–Si10": 1.86, "Si10–H11": 1.5, "Si10–H12": 1.73, "Si10–H13": 1.73}, "bader_charge_e": -0.6, "bader_charges_e": {"C1": 0.29, "N5": -1.35, "C6": 0.29, "Si10": 1.79}, "work_function_eV": {"clean": 5.02, "with_it": 4.32}, "d_band_centre_of_the_bonded_atoms_when_clean_eV": 0.0, "largest_move_of_a_slab_atom_Å": 0.14, "wavenumbers_cm-1": "93 103 154 192 216 257 260 317 342 366 446 473 531 547 691 722 896 1001 1023 1070 1094 1101 1127 1193 1373 1400 1407 1424 1427 1439 1593 1611 2087 2889 2894 2955 2956 2996 2999", "poses_and_their_eV_above_it_on_the_structures_mesh": [["N to 1 W; Si to 3 W; H to 1 W (×2)", 0.0], ["N to 1 W; Si to 3 W; H to 1 W (×2)", 0.09], ["Si to 3 W; H to 1 W (×3)", 0.26]], "structure_Å": "C1 0.00 0.00 3.13; H2 0.88 -0.66 3.10; H3 -0.85 -0.53 2.68; H4 -0.24 0.22 4.19; N5 0.29 1.25 2.40; C6 1.38 1.94 3.14; H7 2.29 1.33 3.10; H8 1.60 2.92 2.68; H9 1.09 2.10 4.19; Si10 -1.20 2.31 2.02; H11 -1.76 2.70 3.35; H12 -2.25 0.95 1.86; H13 -0.26 3.76 1.86; W(s) 0.51 1.10 0.12; W(s) -2.32 1.13 0.05; W(s) -0.46 3.76 0.05"}, "run_times": ["a search for a fragment's poses with the learned potential PET-MAD (77 atoms): 830 s on 16 vCPUs (Intel Xeon).", "relaxations with a learned potential, and not DFT (77 atoms): 41 s on one shared H100.", "rev-vdW-DF2 relaxation of a slab, 5 runs (64 to 77 atoms): 78 to 542 s each on 16 vCPUs (AMD EPYC, Intel Xeon).", "rev-vdW-DF2 single point on a slab, with a search for lower electronic states, 3 runs (64 to 77 atoms): 122 to 660 s each on 16 vCPUs (AMD EPYC, Intel Xeon).", "r²SCAN+rVV10 single point on a slab, with a search for lower electronic states, 2 runs (64 to 77 atoms): 151 to 646 s each on 16 vCPUs (AMD EPYC, Intel Xeon).", "optB88-vdW single point on a slab, with a search for lower electronic states, 2 runs (64 to 77 atoms): 45 to 65 s each on 16 vCPUs (AMD EPYC).", "RPBE single point on a slab, with a search for lower electronic states, 2 runs (64 to 77 atoms): 29 to 117 s each on 16 vCPUs (AMD EPYC, Intel Xeon).", "rev-vdW-DF2 force constants of an adsorbate by finite differences in the DFT code, 3 runs (77 atoms): 1,858 to 2,797 s each on 16 vCPUs (AMD EPYC, Intel Xeon)."]}